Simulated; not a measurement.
{"formula": "TiGeTe4", "space_group": "Cmc2_1", "property": "electronic permittivity and Born charges", "method": {"name": "HSE06 perturbation theory, with the ions held, on the structure from r²SCAN+rVV10", "program": "dft", "known_error": "In our tests of HSE06 on 19 crystals without moments, the electronic permittivity was typically 2% from the measured one, and at worst 35% too low."}, "notes": ["The structure's stability wasn't tested in HSE06.", "The values leave out spin–orbit coupling."], "caution": "Some of these results are doubtful; see the notes after them.", "values": {"electronic_permittivity": null, "refractive_index": null, "principal_refractive_indices": null, "birefringence": null, "reflectance_below_the_gap": null, "electronic_polarisability_Å3_per_formula_unit": null, "electronic_permittivity_tensor": null, "born_charges_e": null}, "structure": {"cell": {"a": 3.906, "b": 16.006, "c": 10.859}, "sites": [["Ti", "4a", 0, 0.1544, 0], ["Ge", "4a", 0, 0.2696, 0.1838], ["Te", "4a", 0, 0.1206, 0.7272], ["Te", "4a", 0, 0.2254, 0.4241], ["Te", "4a", 0, 0.3952, 0.6853], ["Te", "4a", 0, 0.4754, 0.4659]], "relaxed_in": "r²SCAN+rVV10", "starting_structure": "a calculated one, made by putting other elements into a structure from the Materials Project or the Crystallography Open Database and relaxing it with the learned potential PET-OMat"}, "ground_state": {"method": "r²SCAN+rVV10", "program": "dft", "energy_above_hull_meV_per_atom": 8, "magnetic_order": "none"}, "notes_on_the_results": {"notes": ["The numbers that follow are only as calculated, and are too unsure to count as results. The response to a field didn't converge with the k-points of our usual mesh, and no finer one was run.", "Electronic permittivity ε∞, with the ions held: 14.79 along a, 9.50 along b and 15.34 along c, with a mean of 13.21. Well below the gap and above the vibrations, the mean gives a refractive index of 3.635, and the birefringence is 0.835. Light that passes straight through the layers has indices of 3.845 and 3.917, which differ by 0.072.", "Born charges in e, as means over directions: Ti +1.63 (principal values +0.38, +1.31 and +3.21), Ge +2.64 (principal values +1.31, +3.28 and +3.34), Te1 −1.22 (principal values −1.88, −1.32 and −0.46), Te2 −2.00 (principal values −2.88, −2.41 and −0.72), Te3 −0.95 (principal values −1.91, −0.85 and −0.10), Te4 −0.11 (principal values −1.41, +0.14 and +0.95).", "Where the gap without exact exchange is narrow or closed, as it is here, HSE06's electronic permittivity can be far off.", "The remaining notes are on the crystal's structure and ground state.", "In r²SCAN+rVV10, a gap as narrow as this crystal's is often half the real one, or less."]}, "run_times": {"this_property": ["HSE06 single point (12 atoms, 24 k-points): 46 s on 16 vCPUs (Intel Xeon).", "HSE06 DFPT permittivity and Born charges with their ground state (12 atoms, 24 k-points): 16 min on 32 vCPUs (Intel Xeon).", "Together these used 8.6 vCPU-hours."]}}